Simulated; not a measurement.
{"step": "Ru(PhEt)* + O* → Ru* + cyclo[C(CH2CH3)CH(O)CHCHCHCH]*", "abbreviations": {"PhEt": "ethylbenzene, C8H10"}, "face": "Ru(10-15)", "about": "Part of a network of reactions for the thermal atomic layer deposition of Ru on itself. The slab was cut from the crystal at rev-vdW-DF2's lattice (a = 2.711, c = 4.276 Å), and is 7.2 Å thick, with its lowest 50% of atoms held. It has narrow (0001) terraces, between steps of both close-packed sorts. In rev-vdW-DF2's tests of this slab with Cl, CO and an adatom, a finer k-mesh than the energies' moved an energy of adsorption by up to 0.01 eV (0.6%), a wider cell (where the site was the same) by 0.01 eV (0.6%), and more held layers by 0.13 eV (7.0%), where the percentages are of those energies' mean size.", "method": "Plane-wave PAW DFT in our DFT code. rev-vdW-DF2 made the structures and vibrations, from starts that learned potentials proposed, and r²SCAN+rVV10, optB88-vdW and RPBE are single points on those structures. optB88-vdW is close kin to rev-vdW-DF2, so their agreement shows little, and RPBE has no dispersion, so it binds large fragments too weakly. A star marks what is adsorbed. Each fragment is alone in its cell on a clean face, where a film that grows is crowded and rough. Energies are electronic, with no zero-point energy unless they say so. The slab is Ru100, with its lowest 50 atoms held, in a cell of 1.69 nm² by 25 Å, with a dipole correction. Its k-mesh is 2×2 shifted for structures and 2×2 shifted for energies, which are extrapolated from a Gaussian smearing of 0.2 eV. Each energy had a search for lower electronic states. rev-vdW-DF2's also tested for a magnet, and the other methods have spin only where it found one. Wavenumbers are with the slab held still, so by the reduced mass the stretch of a bond to one of its atoms is too low, by up to about half where that atom is much the lighter. Reactants and products are each at their lowest found, and apart, from runs that aren't among those timed here. Atoms count as bonded within 1.22 times the sum of their covalent radii plus 0.1 Å, and hollows of different stacking aren't told apart.", "search": "The learned potential PET-MAD began 64 scans, and refined the lowest. Another learned potential climbed from 32 copies of the lowest tops. DFT tried 2 of the lowest paths, and a lower one may exist. Moves between sites and conformers are taken to be faster than the step. One calculator jumped between all these structures, which is the likely cause of any warning on its trajectory's energy.", "known_errors": ["Against 15 barriers of small molecules on Ru, Rh, Ir and NiAl, derived from measurements (three are those of functionals that match molecular beams, one of them RPBE), the mean absolute error was 0.41 eV (46% of the mean size) in rev-vdW-DF2, 0.50 (55%) in r²SCAN+rVV10, 0.35 (39%) in optB88-vdW and 0.16 (18%) in RPBE. On average rev-vdW-DF2 put the 7 from the gas 0.56 eV (77%) too low, the 5 splittings on the surface 0.29 eV (31%) too low and the 3 recombinations 0.28 eV (22%) too high. In rev-vdW-DF2, 29 differences between them of over 0.2 eV (0.87 on average) were 58% off, and 86% had the right sign. So rev-vdW-DF2 missed our pass mark (0.2 eV and 25%, with differences under 50% off and 85% right in sign). RPBE met it. Trends between faces are barely tested. No measured case had a halogen, a precursor or a large ligand, or was on Mo or a silicide.", "In all 26 whole reactions that were checked against tabulated enthalpies (of metal halides, carbonyls and RuO₄), all four methods put the way from the gaseous precursor to the film too far uphill, by a mean 1.6 to 1.9 eV a molecule (47% to 57% of the mean size). Their spread doesn't show this error, and how it's shared among the steps is unknown.", "A random 162 steps were searched again on PET-MAD alone, about three times as hard and from another seed. In rev-vdW-DF2 its top was over 0.1 eV lower (about 14% of a typical barrier) in 24, and that much higher in 11. Only 10 of the lower ones were converged saddles that lead to the products, and those were at most 0.5 eV lower.", "As a test of the program alone, VASP made r²SCAN+rVV10 single points on the same structures for 1099 steps of smaller fragments without spin. Its barriers differed from our DFT code's by a mean 0.004 eV (0.6% of their mean size), and by at most 0.03."], "outcome": "On the lowest proposed path DFT couldn't converge this step's saddle, so the barrier is only an estimate, which may be too high or too low. The top is no stationary point: DFT relaxed it with its reacting coordinates held where PET-MAD's path was highest, and with springs on any other bond within the adsorbate that was about to part. Its distances from the slab were held too, as a first relaxation slid away from that point or was otherwise unsound. ", "reaction_energy_eV": {"rev-vdW-DF2": 1.69, "r²SCAN+rVV10": 1.79, "optB88-vdW": 1.65, "RPBE": 1.86, "range": "0.21 eV, 12% of their mean size (0.14 eV without RPBE)", "signs": "agree"}, "in_rev-vdW-DF2": {"apart": {"Ru(PhEt)*": "Ru to 5 Ru; C to 1 Ru (×4)", "O*": "O to 2 Ru", "Ru*": "Ru to 5 Ru", "cyclo[C(CH2CH3)CH(O)CHCHCHCH]*": "C to 1 Ru (×5); O to 2 Ru"}, "at_the_top": {"bonds_to_the_slab_Å": {"Ru1–Ru(s)": [2.44, 2.5, 2.52, 2.59, 2.75], "C12–Ru(s)": [2.32]}, "own_bonds_Å": {"C2–C6": 1.53, "C6–C9": 1.51, "C9–C10": 1.4, "C10–C12": 1.43, "C12–C14": 1.42, "C14–C16": 1.4, "C9–C18": 1.42, "C16–C18": 1.41, "Ru1–O20": 1.72}, "bader_charge_e": -0.21, "bader_charges_e": {"Ru1": 0.46, "C2": 0.03, "C6": 0.06, "C9": 0.02, "C10": -0.05, "C12": -0.14, "C14": -0.05, "C16": -0.03, "C18": 0.07, "O20": -0.73}, "work_function_eV": {"clean": 4.87, "with_it": 4.47}, "d_band_centre_of_the_bonded_atoms_when_clean_eV": -1.43, "largest_move_of_a_slab_atom_Å": 0.08, "wavenumbers_cm-1": "14i 23 29 53 77 94 101 129 153 173 184 198 214 237 287 385 398 471 537 582 649 671 745 762 766 790 849 881 952 976 989 997 1007 1058 1066 1083 1137 1174 1245 1276 1317 1340 1361 1380 1418 1433 1442 1450 1500 1529 2708 2882 2904 2926 2972 2994 3014 3036 3073 3100", "structure_Å": "Ru1 0.00 0.00 0.55; C2 1.81 1.93 3.86; H3 2.10 2.99 3.84; H4 2.46 1.43 4.59; H5 2.02 1.51 2.86; C6 0.34 1.75 4.23; H7 0.16 2.19 5.23; H8 0.12 0.67 4.34; C9 -0.66 2.32 3.26; C10 -0.44 3.53 2.60; H11 0.45 4.12 2.84; C12 -1.42 4.10 1.73; H13 -1.44 5.21 1.62; C14 -2.65 3.41 1.54; H15 -3.51 3.96 1.12; C16 -2.86 2.18 2.18; H17 -3.84 1.70 2.12; C18 -1.86 1.61 2.99; H19 -2.13 0.78 3.63; O20 -1.00 -0.01 1.95; Ru(s) -0.80 1.10 -1.47; Ru(s) 0.56 -1.39 -1.48; Ru(s) -2.12 -1.22 -0.71; Ru(s) 1.20 2.08 -0.14; Ru(s) 2.48 -0.26 -0.12; Ru(s) -0.09 4.50 -0.11"}}, "notes": ["Whatever has over nine atoms other than H is in a wider cell than the rest. Each energy is taken against its own cell's clean slab."], "notes_on_the_results": {"doubts": ["Ru(PhEt)* has a ring that lies on the slab, and holds its Ru by only one carbon, so it's well on the way to splitting."]}, "run_times": ["a search for a fragment's poses with the learned potential PET-MAD (119 atoms): 897 s on 16 vCPUs (AMD EPYC).", "a search for a step's saddles with the learned potential PET-MAD (120 atoms): 4,377 s on 16 vCPUs (AMD EPYC).", "rev-vdW-DF2 search for a saddle and its ends in our DFT code, with the learned potential PET-MAD choosing the steps (120 atoms): 15,379 s on 16 vCPUs (Intel Xeon).", "rev-vdW-DF2 relaxation of a slab in our DFT code (100 atoms): 60 s on 16 vCPUs (AMD EPYC).", "rev-vdW-DF2 single point on a slab in our DFT code, with a search for lower electronic states, 3 runs (100 to 120 atoms): 44 to 729 s each on 16 vCPUs (AMD EPYC).", "r²SCAN+rVV10 single point on a slab in our DFT code, with a search for lower electronic states, 2 runs (100 to 120 atoms): 226 to 449 s each on 16 vCPUs (AMD EPYC, Intel Xeon).", "optB88-vdW single point on a slab in our DFT code, with a search for lower electronic states, 2 runs (100 to 120 atoms): 54 to 127 s each on 16 vCPUs (AMD EPYC).", "RPBE single point on a slab in our DFT code, with a search for lower electronic states, 2 runs (100 to 120 atoms): 59 to 74 s each on 16 vCPUs (AMD EPYC, Intel Xeon).", "searches for saddles and their ends with a learned potential, and not DFT (120 atoms): 12 s on one shared H100.", "rev-vdW-DF2 relaxation of a held top in our DFT code, with the learned potential PET-MAD choosing the steps (120 atoms): 148 s on 16 vCPUs (AMD EPYC).", "rev-vdW-DF2 force constants of an adsorbate by finite differences in our DFT code, 4 runs (120 atoms): 1,026 to 3,848 s each on 16 vCPUs (AMD EPYC, Intel Xeon)."]}